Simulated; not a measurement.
{"material": "amorphous Nb₃₀Ti₂₇Ta₂₆La₁₇ oxide", "family": "optical oxide films and glasses", "design": {"base": "Ti", "second": "Ta", "second_percent": 26, "third": "La", "third_percent": 17, "fourth": "Nb", "fourth_percent": 30}, "nominal_atomic_percent": {"La": 5.32, "Nb": 9.39, "O": 68.7, "Ta": 8.14, "Ti": 8.45}, "method": "One cell of this glass, which learned potentials quenched from the melt and DFT then relaxed. One cell's values scatter about the glass's. Springs kept the hot anions from pairing. So fast a quench leaves more disorder than a real glass has, and the composition may really crystallise or unmix. VASP then calculated the cells in r²SCAN+rVV10 at one k-point, without spin. A cell counts as relaxed if no force is over 0.15 eV/Å. A learned potential proposes how the ions follow a strain or a field, and directions in which it slides are pinned. That can leave one cell's modulus a fifth too high. The moduli are Voigt's averages, an upper bound. Neighbours are counted within 1.32 times the cation's usual distance to its three nearest anions, and their means are over the cations. The mean bond length averages each kind of bond's median. The formation energy is from the elements' crystals and molecules, whose runs had their own cutoff and k-meshes, with no correction. The electrons' responses are plain r²SCAN's. The spectrum is of independent electrons on a finer mesh, with the empty bands raised by HSE06's shift. Tauc's line is fitted where α is 30,000 to 200,000 per cm, and no gap is given where it ends well below the cells' lowest transitions. The index is at 633 nm, from ε∞ in a finite field, with that spectrum's dispersion.", "check_against_measurements": {"summary": "Against measurements on dense films and bulk glasses of oxides and oxynitrides, this method's mean error, and its root-mean-square error in a change, were: density 1% low and 5% (45 cases); Young's modulus 18% low and 21% (29 cases); index 1% high and 3% (34 cases); dielectric constant κ 3% low and 37% (76 cases); Tauc gap 13% low and 23% (31 cases, and 1 with no value). Over amorphous materials of all sorts, they were 1% high and 2% for 50 bond lengths, and 1% high and 13% for 53 coordination numbers. No formation energy or thermal conductivity was compared.", "properties": {"density": {"bar": "met", "least_change_taken_as_resolved": "12%"}, "Young's modulus": {"bar": "missed, with an error in a change of 21% (23% among films), against a bar of 11% and 64% for predicting no change", "least_change_taken_as_resolved": "26%"}, "refractive index": {"bar": "missed, with an error in a change of 4.1% among films, against a bar of 3.5% and 19% for predicting no change", "least_change_taken_as_resolved": "7%"}, "dielectric constant κ": {"bar": "missed, with an error in a change of 37% (45% among films), against a bar of 15% and 90% for predicting no change", "least_change_taken_as_resolved": "57%"}, "Tauc gap": {"bar": "missed, with an error in a change of 23%, against a bar of 9% and 39% for predicting no change", "least_change_taken_as_resolved": "26%"}, "mean bond length": {"bar": "missed, with an error in a change of 2.7% among films, against a bar of 2% and 22% for predicting no change", "least_change_taken_as_resolved": "4%"}, "mean coordination number": {"bar": "missed, with an error in a change of 13% (15% among films), against a bar of 10% and 69% for predicting no change", "least_change_taken_as_resolved": "17%"}}}, "atoms_in_the_cell": {"La": 5, "Nb": 9, "O": 66, "Ta": 8, "Ti": 8}, "density_g_per_cm3": 5.613, "youngs_modulus_gpa": 89.951, "mean_coordination": 5.9, "mean_bond_length_angstrom": 2.066, "formation_energy_ev_per_atom": -3.183, "bulk_modulus_gpa": 78.194, "shear_modulus_gpa": 34.378, "failures": [], "structure_from_the_learned_potential": {"cubic_cell_side_angstrom": 10.929, "positions_angstrom": {"La": [[8.749, 1.976, 9.743], [6.254, 9.146, 7.097], [4.91, 1.324, 4.833], [10.247, 7.786, 6.803], [2.015, 3.881, 6.559]], "Nb": [[8.353, 6.047, 4.545], [4.904, 5.637, 5.484], [3.094, 7.053, 8.417], [3.784, 1.614, 8.298], [1.868, 5.453, 3.013], [10.744, 10.13, 0.393], [2.569, 1.296, 1.635], [7.975, 1.222, 2.437], [6.86, 8.966, 2.746]], "O": [[10.262, 9.535, 4.761], [8.181, 3.127, 7.314], [6.043, 5.007, 1.742], [4.84, 7.51, 8.779], [6.993, 2.041, 0.682], [2.306, 8.248, 10.271], [1.718, 10.533, 0.501], [6.949, 0.198, 5.795], [3.67, 6.197, 3.628], [1.522, 5.208, 4.734], [10.262, 6.917, 4.567], [4.062, 0.117, 1.13], [7.863, 7.865, 3.837], [2.99, 3.263, 8.733], [3.093, 8.773, 2.281], [8.58, 4.123, 0.05], [9.345, 1.355, 4.015], [10.896, 5.57, 0.098], [8.582, 9.369, 6.693], [0.792, 6.983, 8.47], [10.491, 8.462, 10.46], [0.362, 2.729, 5.091], [0.908, 6.867, 2.351], [2.7, 8.606, 7.418], [0.749, 10.272, 6.739], [7.359, 8.41, 8.987], [4.792, 7.708, 5.543], [4.769, 4.146, 10.606], [10.622, 4.828, 6.86], [0.104, 2.562, 7.949], [5.278, 2.339, 7.189], [10.778, 9.312, 2.078], [6.463, 5.542, 4.446], [4.152, 3.998, 5.222], [9.379, 0.407, 0.804], [5.389, 7.668, 2.88], [3.29, 5.904, 6.996], [5.182, 9.545, 10.508], [6.717, 2.006, 3.399], [9.368, 2.78, 2.046], [8.949, 4.197, 4.808], [4.596, 1.464, 9.965], [2.263, 2.643, 0.42], [6.782, 10.691, 1.566], [9.634, 1.07, 6.611], [6.719, 3.3, 9.38], [0.895, 1.128, 2.588], [6.767, 5.933, 10.221], [8.951, 5.75, 2.462], [2.482, 5.771, 9.815], [3.481, 2.0, 3.005], [1.901, 8.293, 4.525], [10.441, 0.176, 9.413], [8.077, 10.408, 3.497], [4.443, 10.688, 7.548], [5.414, 9.843, 3.776], [7.203, 8.2, 0.995], [3.106, 5.039, 1.474], [7.124, 0.316, 9.499], [8.302, 6.579, 6.268], [0.533, 4.029, 2.461], [5.899, 5.239, 7.07], [2.892, 1.508, 6.368], [4.506, 7.354, 0.525], [3.38, 10.233, 4.973], [2.15, 0.525, 8.518]], "Ta": [[8.76, 10.765, 5.423], [2.65, 10.366, 6.695], [9.814, 3.319, 6.293], [9.836, 4.635, 1.378], [0.286, 8.316, 3.677], [5.96, 0.493, 10.888], [6.302, 7.756, 10.299], [3.442, 9.196, 0.553]], "Ti": [[0.281, 0.75, 7.92], [4.006, 8.559, 4.059], [3.072, 4.183, 10.584], [0.762, 7.047, 10.226], [6.478, 3.621, 7.674], [10.763, 2.347, 3.367], [6.623, 4.335, 0.108], [4.681, 6.149, 1.954]]}}, "structure_relaxed_by_dft": {"cubic_cell_side_angstrom": 10.933, "positions_angstrom": {"La": [[8.734, 1.963, 9.711], [6.293, 9.172, 7.111], [4.924, 1.339, 4.81], [10.261, 7.711, 6.793], [2.012, 3.882, 6.569]], "Nb": [[8.344, 6.041, 4.523], [4.874, 5.664, 5.482], [3.069, 7.077, 8.411], [3.857, 1.629, 8.25], [1.859, 5.458, 3.005], [10.76, 10.152, 0.397], [2.588, 1.327, 1.607], [8.001, 1.191, 2.433], [6.848, 8.96, 2.758]], "O": [[10.274, 9.529, 4.767], [8.216, 3.208, 7.388], [6.034, 4.999, 1.766], [4.813, 7.537, 8.791], [6.981, 2.024, 0.682], [2.299, 8.245, 10.278], [1.738, 10.543, 0.487], [6.974, 0.192, 5.79], [3.66, 6.196, 3.631], [1.524, 5.214, 4.728], [10.254, 6.91, 4.536], [4.078, 0.116, 1.15], [7.848, 7.857, 3.862], [3.071, 3.28, 8.71], [3.072, 8.786, 2.292], [8.565, 4.099, 0.059], [9.387, 1.308, 3.997], [10.919, 5.531, 0.108], [8.627, 9.365, 6.71], [0.786, 6.997, 8.506], [10.512, 8.46, 10.518], [0.374, 2.725, 5.097], [0.899, 6.878, 2.33], [2.638, 8.641, 7.434], [0.744, 10.38, 6.687], [7.353, 8.388, 9.012], [4.76, 7.736, 5.541], [4.751, 4.01, 10.725], [10.649, 4.847, 6.838], [0.108, 2.587, 7.959], [5.347, 2.342, 7.157], [10.811, 9.36, 2.097], [6.448, 5.564, 4.459], [4.132, 4.016, 5.219], [9.385, 0.423, 0.811], [5.366, 7.679, 2.895], [3.263, 5.936, 6.976], [5.188, 9.534, 10.536], [6.75, 1.994, 3.392], [9.38, 2.768, 2.078], [8.94, 4.168, 4.804], [4.566, 1.395, 9.95], [2.189, 2.65, 0.374], [6.807, 10.665, 1.565], [9.622, 1.125, 6.609], [6.67, 3.296, 9.39], [0.947, 1.121, 2.589], [6.695, 5.884, 10.216], [8.925, 5.724, 2.468], [2.515, 5.772, 9.804], [3.522, 2.075, 2.938], [1.911, 8.288, 4.557], [10.487, 0.19, 9.439], [8.093, 10.387, 3.505], [4.452, 10.69, 7.511], [5.417, 9.869, 3.772], [7.169, 8.159, 1.012], [3.093, 5.052, 1.473], [7.114, 0.31, 9.494], [8.316, 6.532, 6.269], [0.53, 4.022, 2.473], [5.856, 5.273, 7.085], [2.926, 1.545, 6.351], [4.483, 7.348, 0.535], [3.372, 10.285, 4.937], [2.172, 0.549, 8.473]], "Ta": [[8.797, 10.768, 5.424], [2.644, 10.384, 6.669], [9.81, 3.327, 6.293], [9.828, 4.608, 1.39], [0.303, 8.323, 3.671], [5.955, 0.483, 10.905], [6.272, 7.726, 10.31], [3.438, 9.198, 0.556]], "Ti": [[0.324, 0.782, 7.94], [3.989, 8.589, 4.062], [3.062, 4.164, 10.588], [0.759, 7.033, 10.27], [6.49, 3.674, 7.692], [10.8, 2.334, 3.375], [6.61, 4.298, 0.142], [4.674, 6.148, 1.965]]}}, "run_times": ["melt and quench on the learned potential PET-MAD-S 1.6 (with VASP's single points, to correct its pressure), 6 runs (96 to 102 atoms): 8,711 to 10,808 s each on 4 vCPUs (AMD EPYC).", "r²SCAN+rVV10 relaxation in VASP, 6 runs (96 to 102 atoms): 891 to 2,212 s each on 16 vCPUs (AMD EPYC, Intel Xeon).", "r²SCAN response to a field in VASP, 4 runs (96 to 102 atoms): 3,195 to 4,501 s each on 16 vCPUs (AMD EPYC, Intel Xeon).", "r²SCAN+rVV10 force constants in VASP, 4 runs (96 to 102 atoms): 849 to 1,607 s each on 16 vCPUs (AMD EPYC).", "r²SCAN+rVV10 elastic constants in VASP, 6 runs (96 to 102 atoms): 1,166 to 1,821 s each on 16 vCPUs (AMD EPYC, Intel Xeon).", "HSE06 levels in VASP, 4 runs (96 to 102 atoms): 169 to 472 s each on 16 vCPUs (AMD EPYC, Intel Xeon).", "r²SCAN optical spectrum in VASP, 4 runs (96 to 102 atoms): 1,141 to 1,254 s each on 16 vCPUs (AMD EPYC, Intel Xeon).", "r²SCAN response to a field in VASP (again, by damped steps, as the Born charges had missed their sum rule) (99 atoms): 7,347 s on 16 vCPUs (AMD EPYC)."]}